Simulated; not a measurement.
{"formula": "Mg14ZnFeO16", "space_group": "Pmmm", "property": "a calculation that gave no result", "of": {"calculation": "the phonons' Boltzmann equation", "settings": {"functional": "r2SCAN+U", "temperature": 300, "grain": 100}}, "method": {"name": "the phonons' Boltzmann equation, for the crystal as relaxed in r²SCAN+U (U = 2.5 eV on Fe)", "program": "dft"}, "notes": ["The remaining notes are on the crystal's structure and ground state.", "In our tests on oxides, the gap in r²SCAN with a U missed measured ones by 0.5 eV on average, and was about as often too wide as too narrow.", "r²SCAN+U can choose the wrong magnetic order, or give one to a crystal that really has none."], "caution": "Some of these results are doubtful; see the notes after them.", "structure": {"cell": {"a": 4.205, "b": 8.451, "c": 8.458}, "sites": [["Mg", "1a", 0, 0, 0], ["Mg", "1e", 0, 0.5, 0], ["Mg", "2o", 0.5, 0.2495, 0], ["Mg", "2p", 0.5, 0.2471, 0.5], ["Mg", "2s", 0.5, 0, 0.2496], ["Mg", "2t", 0.5, 0.5, 0.2474], ["Mg", "4u", 0, 0.2499, 0.25], ["Zn", "1c", 0, 0, 0.5], ["Fe", "1g", 0, 0.5, 0.5], ["O", "1b", 0.5, 0, 0], ["O", "1d", 0.5, 0, 0.5], ["O", "1f", 0.5, 0.5, 0], ["O", "1h", 0.5, 0.5, 0.5], ["O", "2m", 0, 0.2496, 0], ["O", "2n", 0, 0.2462, 0.5], ["O", "2q", 0, 0, 0.2456], ["O", "2r", 0, 0.5, 0.2438], ["O", "4v", 0.5, 0.2503, 0.251]], "relaxed_in": "r²SCAN+U (U = 2.5 eV on Fe)", "starting_structure": "a calculated one from the Materials Project"}, "ground_state": {"method": "r²SCAN+U", "program": "dft", "energy_above_hull_meV_per_atom": 10, "magnetic_order": "antiferromagnetic"}, "notes_on_the_results": {"notes": ["Those differ slightly, which adds to the error of any difference between the runs, and can by itself fail a check.", "The conductivity isn't settled, since the calculation of too many of the displaced supercells failed.", "The remaining notes are on the crystal's structure and ground state.", "The lowest calculated mixture of competing phases rests on the fitted energy of Fe, with which that metal's compounds are usually off by 0.1 eV for each of its atoms, and seldom by over 0.3. Alloys and other metal-rich compounds of Fe are left out in r²SCAN+U, and one of them might lower the mixture.", "The electrons with a U may settle in several states, and the search for others didn't end, so a lower one may have been missed."]}, "run_times": {"this_calculation": ["Drawing of randomly displaced supercells: 4 s on 4 vCPUs (AMD EPYC).", "r²SCAN+U single point, with its SCF unconverged, 4 runs (spin-polarised): from 19 min (192 atoms, 2 k-points) to 85 min (320 atoms, 2 k-points) on 16 vCPUs (AMD EPYC), summing to 3.0 h.", "r²SCAN+U single point, with its SCF unconverged, 4 runs (4 k-points, spin-polarised): from 37 min (256 atoms) to 3.1 h (320 atoms) on 32 vCPUs (AMD EPYC), summing to 6.6 h.", "r²SCAN+U single point, 4 runs (spin-polarised): from 31 min (320 atoms, 1 k-point) to 2.1 h (192 atoms, 4 k-points) on 32 vCPUs, summing to 5.0 h.", "r²SCAN+U single point, 20 runs (spin-polarised): from 5.1 min (192 atoms, 2 k-points) to 33 min (320 atoms, 4 k-points) on 16 vCPUs (AMD EPYC), summing to 4.6 h.", "r²SCAN+U single point, out of memory, 2 runs (4 k-points, spin-polarised): 18 s (256 atoms) and 25 s (320 atoms) on 32 vCPUs (AMD EPYC).", "Together these used 495 vCPU-hours."]}}